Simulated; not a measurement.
{"formula": "K3HoSi3O9", "space_group": "Pmn2_1", "property": "effective masses", "method": {"name": "r²SCAN without spin–orbit coupling or phonons, as the bare bands' conductivity masses, averaged over each edge's carriers at 300 K", "program": "Our DFT code and BoltzTraP2 26.3.1"}, "notes": ["A carrier's mass is the harmonic mean over directions.", "The distance to the next band is the least at one k-point, among the states within 0.1 eV of the edge.", "Real 4f levels, which are left out, can lie within the gap, and then take the place of a band edge.", "Values are capped at 50 mₑ. A heavier mass is only rough, and the interpolation's noise can make it far too light.", "The remaining notes are on the crystal's structure and ground state.", "Ho is calculated as trivalent, with its 4f electrons held in the core, so their moment and levels are left out. Its PAW file is pslibrary's, regenerated with an added f projector that was set by agreement with VASP.", "The gap in r²SCAN is usually too narrow, but the 4f levels that are left out, above all Pr's and Tb's, can really lie inside a wide gap, and make the real one narrower still."], "caution": "Some of these results are doubtful; see the notes after them.", "values": {"electron_mass_mₑ": 0.63, "electron_masses_by_direction_mₑ": {"along a": 0.62, "along c": 0.62, "along b": 0.64}, "electron_density_of_states_mass_mₑ": 0.62, "effective_density_of_conduction_states_at_300_K_per_cm3": 1.2e+19, "conduction_bottom_at": "Γ", "distance_to_the_next_conduction_band_eV": 0.43, "hole_mass_mₑ": 8.8, "hole_masses_by_direction_mₑ": {"along b": 4.4, "along a": 9.5, "along c": "over 50"}, "hole_density_of_states_mass_mₑ": 8.5, "effective_density_of_valence_states_at_300_K_per_cm3": 6.2e+20, "valence_top_at": "Γ", "distance_to_the_next_valence_band_eV": 0.0}, "structure": {"cell": {"a": 13.83, "b": 5.811, "c": 12.822}, "sites": [["K", "2a", 0, 0.1621, 0], ["K", "2a", 0, 0.2214, 0.2577], ["K", "2a", 0, 0.8081, 0.7142], ["K", "2a", 0, 0.8118, 0.4642], ["K", "4b", 0.2086, 0.343, 0.776], ["Ho", "4b", 0.2401, 0.8341, 0.6113], ["Si", "4b", 0.1099, 0.3138, 0.5198], ["Si", "4b", 0.115, 0.6646, 0.0913], ["Si", "4b", 0.215, 0.8356, 0.8985], ["O", "2a", 0, 0.3292, 0.4655], ["O", "2a", 0, 0.7257, 0.1016], ["O", "4b", 0.1167, 0.0842, 0.5885], ["O", "4b", 0.131, 0.5515, 0.5796], ["O", "4b", 0.1367, 0.6733, 0.9638], ["O", "4b", 0.1351, 0.408, 0.1329], ["O", "4b", 0.1691, 0.8667, 0.1528], ["O", "4b", 0.1775, 0.288, 0.4137], ["O", "4b", 0.1873, 0.8211, 0.7775], ["O", "4b", 0.2135, 0.0903, 0.9472]], "relaxed_in": "r²SCAN", "starting_structure": "a calculated one from the Materials Project"}, "ground_state": {"method": "r²SCAN", "program": "our DFT code", "energy_above_hull_meV_per_atom": 7, "magnetic_order_without_4f_moments": "none"}, "notes_on_the_results": {"notes": ["Holes, whose edge lies at Γ: 4.44 mₑ along b, 9.54 along a and 110 along c, with a harmonic mean of 8.85. Their density-of-states mass, with all bands and valleys, is 8.51 mₑ. At the edge's own wavevector, the next band lies 0.01 eV lower. Among the states within 0.1 eV of the edge, that vertical distance falls to zero.", "The remaining notes are on the crystal's structure and ground state.", "Learned potentials relaxed some other structures of this formula and put them higher, and DFT didn't calculate them, so one may still be lower."], "on_the_method": {"known_error": "We have no test on bands as narrow as its holes', whose masses depend strongly on the functional, and whose real carriers often hop as small polarons."}}, "run_times": {"this_property": ["Our DFT code, r²SCAN single point with band energies, 7 runs (64 atoms, 8 k-points): from 18 s (bands at 2 k-points) to 8.2 min (bands at 320 k-points) on 16 vCPUs (AMD EPYC), summing to 22 min.", "BoltzTraP2, band interpolation and Boltzmann transport (64 atoms, 20 bands, 201 irreducible k-points): 8 s on 4 vCPUs (AMD EPYC).", "Together these used 5.9 vCPU-hours."]}}